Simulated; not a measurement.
{"step": "CH2NH* → CHNH* + H*", "face": "Cu(111)", "about": "Part of a network of reactions for the thermal atomic layer deposition of Cu on itself. The slab was cut from the crystal at rev-vdW-DF2's lattice (a = 3.608 Å), and is 6.2 Å thick, with its lowest 50% of atoms held. In rev-vdW-DF2's tests of this slab with Cl, CO and an adatom, a finer k-mesh than the energies' moved an energy of adsorption by up to 0.02 eV (1.4%), a wider cell (where the site was the same) by 0.03 eV (2.2%), and more held layers by 0.04 eV (3.0%), where the percentages are of those energies' mean size.", "method": "Plane-wave PAW DFT in our DFT code. rev-vdW-DF2 made the structures and vibrations, from starts that learned potentials proposed, and r²SCAN+rVV10, optB88-vdW and RPBE are single points on those structures. optB88-vdW is close kin to rev-vdW-DF2, so their agreement shows little, and RPBE has no dispersion, so it binds large fragments too weakly. A star marks what is adsorbed. Each fragment is alone in its cell on a clean face, where a film that grows is crowded and rough. Energies are electronic, with no zero-point energy unless they say so. The slab is Cu64, with its lowest 32 atoms held, in a cell of 0.90 nm² by 22.5 Å, with a dipole correction. Its k-mesh is 2×2 shifted for structures and 4×4 shifted for energies, which are extrapolated from a Gaussian smearing of 0.2 eV. Each energy had a search for lower electronic states. rev-vdW-DF2's also tested for a magnet, and the other methods have spin only where it found one. Wavenumbers are with the slab held still, so by the reduced mass the stretch of a bond to one of its atoms is too low, by up to about half where that atom is much the lighter. Reactants and products are each at their lowest found, and apart, from runs that aren't among those timed here. Free molecules and solids were relaxed in rev-vdW-DF2 too, in cells and meshes of their own, and each method has one cutoff for them and the slab. Atoms count as bonded within 1.22 times the sum of their covalent radii plus 0.1 Å, and hollows of different stacking aren't told apart.", "search": "The learned potential PET-MAD began 18 scans and 40 guesses with the bonds half made, and refined the lowest, which it also tried at 24 other places. Another learned potential climbed from 32 copies of the lowest tops. DFT tried 3 of the lowest paths, and a lower one may exist. Moves between sites and conformers are taken to be faster than the step. One calculator jumped between all these structures, which is the likely cause of any warning on its trajectory's energy.", "known_errors": ["Against 15 barriers of small molecules on Ru, Rh, Ir and NiAl, derived from measurements (three are those of functionals that match molecular beams, one of them RPBE), the mean absolute error was 0.41 eV (46% of the mean size) in rev-vdW-DF2, 0.50 (55%) in r²SCAN+rVV10, 0.35 (39%) in optB88-vdW and 0.16 (18%) in RPBE. On average rev-vdW-DF2 put the 7 from the gas 0.56 eV (77%) too low, the 5 splittings on the surface 0.29 eV (31%) too low and the 3 recombinations 0.28 eV (22%) too high. In rev-vdW-DF2, 29 differences between them of over 0.2 eV (0.87 on average) were 58% off, and 86% had the right sign. So rev-vdW-DF2 missed our pass mark (0.2 eV and 25%, with differences under 50% off and 85% right in sign). RPBE met it. Trends between faces are barely tested. No measured case had a halogen, a precursor or a large ligand, or was on Mo or a silicide.", "A random 162 steps were searched again on PET-MAD alone, about three times as hard and from another seed. In rev-vdW-DF2 its top was over 0.1 eV lower (about 14% of a typical barrier) in 24, and that much higher in 11. Only 10 of the lower ones were converged saddles that lead to the products, and those were at most 0.5 eV lower.", "As a test of the program alone, VASP made r²SCAN+rVV10 single points on the same structures for 1099 steps of smaller fragments without spin. Its barriers differed from our DFT code's by a mean 0.004 eV (0.6% of their mean size), and by at most 0.03."], "outcome": "The top is a saddle that was converged on DFT's forces, with a negative curvature along its mode. DFT relaxations from its two sides gave the structures before and after it. Those could stop at 0.05 eV/Å, so either may be a shelf and no true minimum.", "top_above_the_reactants_eV": {"rev-vdW-DF2": 1.15, "r²SCAN+rVV10": 1.02, "optB88-vdW": 1.25, "RPBE": 1.39, "range": "0.37 eV, 31% of their mean size (0.23 eV without RPBE)"}, "top_above_the_free_molecule_eV": {"rev-vdW-DF2": 0.4, "r²SCAN+rVV10": 0.1, "optB88-vdW": 0.49, "RPBE": 1.21, "range": "1.11 eV, 202% of their mean size (0.39 eV without RPBE)", "signs": "agree"}, "reaction_energy_eV": {"rev-vdW-DF2": 0.47, "r²SCAN+rVV10": 0.23, "optB88-vdW": 0.56, "RPBE": 0.73, "range": "0.50 eV, 101% of their mean size (0.33 eV without RPBE)", "signs": "agree"}, "rates": {"about": "By transition-state theory, at kT/h over the highest in free energy of the top and the two sides, with no tunnelling, diffusion or count of equivalent paths. Where two fragments meet, a constant is per site, and is to be multiplied by both coverages. The adsorbate's atoms vibrate harmonically on a rigid slab, with imaginary modes and those under 50 cm⁻¹ raised to that, which understates the entropy of what is loosely bound.", "°C": [200, 300, 400], "forward": {"rev-vdW-DF2_zero_point_change_to_the_top_eV": -0.2, "rev-vdW-DF2_prefactor_over_the_top_at_300_°C_per_s": "6.4e+11", "log10_rate_constant_per_s": {"rev-vdW-DF2": [1.6, 3.4, 4.7], "r²SCAN+rVV10": [3.0, 4.6, 5.7], "optB88-vdW": [0.6, 2.6, 4.0], "RPBE": [-0.9, 1.3, 2.9], "range": [3.9, 3.3, 2.8], "range_without_RPBE": [2.4, 2.0, 1.7]}}, "backward": {"rev-vdW-DF2_zero_point_change_to_the_top_eV": -0.04, "rev-vdW-DF2_prefactor_over_the_top_at_300_°C_per_s": "6.8e+12", "log10_rate_constant_per_s": {"rev-vdW-DF2": [6.0, 7.3, 8.1], "r²SCAN+rVV10": [4.8, 6.2, 7.2], "optB88-vdW": [5.9, 7.1, 8.0], "RPBE": [6.2, 7.4, 8.3], "range": [1.4, 1.2, 1.1], "range_without_RPBE": [1.2, 1.1, 0.9]}}, "from_the_gas": {"about": "Of an ideal gas that is trapped at every collision, and then either leaves or takes this step, on 15 sites a nm².", "collisions_per_site_and_s_at_10_Pa": [15000.0, 14000.0, 13000.0], "log10_chance_per_collision": {"rev-vdW-DF2": [-7.2, -6.5, -6.0], "r²SCAN+rVV10": [-4.0, -3.9, -3.8], "optB88-vdW": [-8.1, -7.3, -6.7], "RPBE": [-15.8, -13.7, -12.1], "range": [11.8, 9.8, 8.3], "range_without_RPBE": [4.1, 3.4, 2.9]}}}, "in_rev-vdW-DF2": {"apart": {"CH2NH*": "N to 1 Cu", "CHNH*": "C to 2 Cu; N to 1 Cu", "H*": "H to 3 Cu"}, "along_the_path": {"before": {"eV_against_the_top_on_the_structures_mesh": -1.13, "parting_C1–H2_Å": 1.1, "bonded": "N to 1 Cu"}, "top": {"eV_against_the_top_on_the_structures_mesh": 0.0, "parting_C1–H2_Å": 1.58, "bonded": "C to 1 Cu; H to 1 Cu; N to 1 Cu"}, "after": {"eV_against_the_top_on_the_structures_mesh": -0.61, "parting_C1–H2_Å": 2.82, "bonded": "C to 2 Cu; H to 3 Cu; N to 1 Cu"}}, "at_the_top": {"bonds_to_the_slab_Å": {"C1–Cu(s)": [1.98], "H2–Cu(s)": [1.66], "N4–Cu(s)": [1.98]}, "own_bonds_Å": {"C1–H3": 1.1, "C1–N4": 1.3, "N4–H5": 1.03}, "bader_charge_e": -0.37, "bader_charges_e": {"C1": 0.43, "H2": -0.09, "H3": 0.06, "N4": -1.15, "H5": 0.37}, "work_function_eV": {"clean": 5.02, "with_it": 4.21}, "d_band_centre_of_the_bonded_atoms_when_clean_eV": -2.44, "largest_move_of_a_slab_atom_Å": 0.17, "wavenumbers_cm-1": "1031i 86 190 232 338 438 570 692 919 1079 1208 1279 1423 2966 3342", "structure_Å": "C1 0.00 0.00 1.90; H2 0.53 -1.28 1.14; H3 0.61 0.17 2.80; N4 -1.30 0.01 1.95; H5 -1.74 0.24 2.85; Cu(s) 0.71 -0.04 0.05; Cu(s) -2.05 -0.09 0.12"}}, "notes": ["No barrier was sought between the gas and its adsorbed state."], "run_times": ["a search for a fragment's poses with the learned potential PET-MAD (69 atoms): 277 s on 16 vCPUs (Intel Xeon).", "a search for a step's saddles with the learned potential PET-MAD (69 atoms): 713 s on 16 vCPUs (AMD EPYC).", "rev-vdW-DF2 search for a saddle and its ends in our DFT code, with the learned potential PET-MAD choosing the steps (69 atoms): 825 s on 16 vCPUs (AMD EPYC).", "rev-vdW-DF2 relaxation of a slab in our DFT code (64 atoms): 33 s on 16 vCPUs (AMD EPYC).", "rev-vdW-DF2 single point on a slab in our DFT code, with a search for lower electronic states, 3 runs (64 to 69 atoms): 61 to 491 s each on 16 vCPUs (AMD EPYC, Intel Xeon).", "r²SCAN+rVV10 single point on a slab in our DFT code, with a search for lower electronic states, 2 runs (64 to 69 atoms): 156 to 181 s each on 16 vCPUs (AMD EPYC, Intel Xeon).", "optB88-vdW single point on a slab in our DFT code, with a search for lower electronic states, 2 runs (64 to 69 atoms): 51 to 108 s each on 16 vCPUs (AMD EPYC, Intel Xeon).", "RPBE single point on a slab in our DFT code, with a search for lower electronic states, 2 runs (64 to 69 atoms): 42 to 53 s each on 16 vCPUs (AMD EPYC).", "searches for saddles and their ends with a learned potential, and not DFT (69 atoms): 20 s on one shared H100.", "rev-vdW-DF2 force constants of an adsorbate by finite differences in our DFT code (69 atoms): 703 s on 16 vCPUs (Intel Xeon)."]}